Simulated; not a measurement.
{"formula": "BiOI", "space_group": "P4/nmm", "property": "relaxed structure and ground state", "method": {"name": "r²SCAN+rVV10", "program": "dft", "spin_orbit_shift_from": {"band gap": "r²SCAN+rVV10+SOC", "formation energy": "r²SCAN+rVV10+SOC"}, "in_general": "The crystal is relaxed with density functional theory in a plane-wave PAW code, using r²SCAN+rVV10, with spin. That is r²SCAN, a meta-GGA functional, with the nonlocal rVV10 term for dispersion forces. DFT starts from a learned potential's guess (PET-MAD or PET-OMat) where that lies near the starting structure, and from the starting structure too where the guess goes far. A few collinear magnetic orders are tried wherever a moment survives, and the relaxation keeps the starting symmetry unless such an order lowers it. All this is at 0 K, for perfectly ordered crystals, without zero-point energy, spin–orbit coupling or a Hubbard U."}, "structure": {"origin_choice": 2, "cell": {"a": 3.991, "c": 9.24}, "sites": [["Bi", "2c", 0.25, 0.25, 0.1318], ["O", "2a", 0.75, 0.25, 0], ["I", "2c", 0.25, 0.25, 0.6689]], "relaxed_in": "r²SCAN+rVV10", "starting_structure": "a measured one from the Crystallography Open Database", "before_relaxation": {"space_group": "P4/nmm", "origin_choice": 2, "cell": {"a": 3.994, "c": 9.155}, "sites": [["Bi", "2c", 0.25, 0.25, 0.1336], ["O", "2a", 0.75, 0.25, 0], ["I", "2c", 0.25, 0.25, 0.6659]]}}, "values": {"volume_Å3_per_atom": 24.53, "density_g_per_cm3": 7.94, "formation_energy_eV_per_atom": -1.098, "cohesive_energy_eV_per_atom": 3.38, "band_gap_eV": 1.9, "least_direct_gap_eV": 2.18, "formation_energy_with_spin_orbit_eV_per_atom": -0.942, "band_gap_with_spin_orbit_eV": 1.48, "magnetic_order": "none"}, "measured": ["Measured at 295 K: a = 3.994 Å and c = 9.155 Å (Kandanapitiye et al., Inorganic Chemistry, 2014; COD 4341500). The relaxed volume is 0.8% larger. In the measured cell, the relaxed fractional coordinates put every atom within 0.03 Å of its measured place."], "notes_on_the_results": {"notes": ["Relaxed BiOI: space group P4/nmm, 6 atoms in the primitive cell, 24.53 Å³ per atom, 7.94 g/cm³", "Neighbours: Bi has 4 O at 2.34 Å and 4 I at 3.37 Å [BiO₄I₄ square antiprism]. O has 4 Bi at 2.34 Å. I has 4 Bi at 3.37 Å. The shortest Bi–Bi distance is 3.73 Å.", "The strongest bonds, judged by their lengths, form layers, and the shortest contact between those is I–I at 4.21 Å.", "Formation energy: −1.098 eV per atom, from rhombohedral Bi (space group R-3m), O₂ molecules and solid I₂ (space group Cmce).", "Magnetism: no moments survive from a start with parallel spins.", "Band gap (r²SCAN+rVV10): 1.90 eV, indirect, from a point near k = (0.42, 0, 0.5) to Z. The least direct gap is 2.18 eV, at Z. Here k is in the reciprocal axes of the conventional cell.", "Band gap in r²SCAN+rVV10, with spin–orbit coupling: 1.48 eV, against 1.90 eV without it. With it the least direct gap is 1.55 eV.", "In r²SCAN+rVV10 the coupling raises the formation energy by 0.156 eV per atom, to −0.942."]}, "run_times": {"this_calculation": ["r²SCAN+rVV10 single point, 2 runs (6 atoms): 4 s (75 k-points) and 29 s (64 k-points, spin-polarised) on 4 vCPUs.", "r²SCAN+rVV10 relaxation, 2 runs (6 atoms): 16 s (256 k-points, 3 steps) and 47 s (64 k-points, 6 steps) on 4 vCPUs.", "r²SCAN+rVV10 single point with band energies, 3 runs (6 atoms, 64 k-points): from 5 s (bands at 10 k-points) to 7 s (bands at 63 k-points) on 4 vCPUs (AMD EPYC), summing to 18 s.", "r²SCAN+rVV10+SOC single point with band energies (6 atoms, 75 k-points, bands at 13 k-points): 26 s on 4 vCPUs (AMD EPYC).", "r²SCAN+rVV10+SOC single point with band energies (6 atoms, 75 k-points, with a search for the band edges over many further k-points): 35 s on 16 vCPUs (AMD EPYC).", "Together these used 19 vCPU-minutes."]}}